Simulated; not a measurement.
{"formula": "Mo9Se11", "space_group": "Cmcm", "property": "electric field gradients and quadrupole couplings", "method": {"name": "r²SCAN", "program": "dft", "known_error": "In our tests on 74 crystals, none a known magnet or with a U, 83 quadrupole couplings lay typically 10% from the measured ones, but small ones can be far off, and in four salts with nearly degenerate d orbitals Fe's Mössbauer splittings were mostly 1.6 to 3 times too large."}, "notes": ["The gradients are for atoms at rest. Vzz is the tensor's principal value of largest size. A coupling is the size of eQVzz/h, for the isotope's tabulated quadrupole moment Q (Stone, IAEA, INDC(NDS)-0833, 2021). A site's number counts its element's sites in the structure's order.", "The gradients are those of the magnetic state, whose order, uneven filling of the orbitals or slight distortion can give a site a gradient or an asymmetry that the structure's symmetry forbids. Where it makes a site's atoms differ, the largest is given. An NQR line leaves out the hyperfine field of that order, which would split it.", "The remaining notes are on the crystal's structure and ground state.", "A real form can lie above another if it is made at high pressure or temperature. DFT can also misrank two forms, as r²SCAN puts rutile above anatase, and hcp Co above bcc."], "caution": "Some of these results are doubtful; see the notes after them.", "structure": {"cell": {"a": 12.064, "b": 13.185, "c": 11.221}, "sites": [["Mo", "4c", 0, 0.1462, 0.25], ["Mo", "8f", 0, 0.3202, 0.13], ["Mo", "8g", 0.1881, 0.3788, 0.25], ["Mo", "16h", 0.1898, 0.2071, 0.1302], ["Se", "4c", 0, 0.4879, 0.25], ["Se", "8f", 0, 0.1495, 0.019], ["Se", "8g", 0.1442, 0.763, 0.25], ["Se", "8g", 0.1779, 0.0395, 0.25], ["Se", "16h", 0.1735, 0.3803, 0.0195]], "relaxed_in": "r²SCAN", "starting_structure": "a calculated one from the Materials Project"}, "values": {"sites": {"Mo1": {"Vzz_1e21_V_per_m2": -3.51, "asymmetry": 0.18, "Vzz_axis": "along a", "isotope": "95Mo", "quadrupole_coupling_size_MHz": 1.87, "highest_NQR_line_MHz": 0.557}, "Mo2": {"Vzz_1e21_V_per_m2": -6.31, "asymmetry": 0.8, "Vzz_axis": "along a", "isotope": "95Mo", "quadrupole_coupling_size_MHz": 3.36, "highest_NQR_line_MHz": 0.918}, "Mo3": {"Vzz_1e21_V_per_m2": -1.66, "asymmetry": 0.67, "Vzz_axis": "at 77° to its shortest bond (to Se)", "isotope": "95Mo", "quadrupole_coupling_size_MHz": 0.884, "highest_NQR_line_MHz": 0.247}, "Mo4": {"Vzz_1e21_V_per_m2": -5.73, "asymmetry": 0.13, "Vzz_axis": "towards a neighbouring Se", "isotope": "95Mo", "quadrupole_coupling_size_MHz": 3.05, "highest_NQR_line_MHz": 0.911}, "Se1": {"Vzz_1e21_V_per_m2": -2.36, "asymmetry": 0.94}, "Se2": {"Vzz_1e21_V_per_m2": -3.37, "asymmetry": 0.62}, "Se3": {"Vzz_1e21_V_per_m2": -3.29, "asymmetry": 0.08}, "Se4": {"Vzz_1e21_V_per_m2": 9.85, "asymmetry": 0.96}, "Se5": {"Vzz_1e21_V_per_m2": -11.1, "asymmetry": 0.9}}}, "ground_state": {"method": "r²SCAN", "program": "dft", "energy_above_hull_meV_per_atom": 60, "magnetic_order": "antiferromagnetic", "kind_of_order_is_decided_in_this_method": false}, "notes_on_the_results": {"notes": ["By Löwdin's projections, Mo1's d orbitals hold 5.24 electrons, and dxy + dx²−y² − (dxz + dyz)/2 − dz² is 0.00, with z along the axis of Vzz; Mo2's d orbitals hold 5.25 electrons, and dxy + dx²−y² − (dxz + dyz)/2 − dz² is −0.01, with z along the axis of Vzz; Mo4's d orbitals hold 5.17 electrons, and dxy + dx²−y² − (dxz + dyz)/2 − dz² is −0.16, with z along the axis of Vzz. These counts move charge from anions to cations, so they compare only between sites with like neighbours, and to about 0.03 electron. A positive imbalance makes Vzz more positive, but uneven p orbitals, which aren't counted, often outweigh it.", "At Se1, Se2, Se3, Se4 and Se5, a coarser mesh of k-points may change the gradient by up to a quarter, or by 0.04 × 10²¹ V/m² where it is small.", "Where the asymmetry is near 1, Vzz's sign and axis say little.", "The remaining notes are on the crystal's structure and ground state.", "Another structure of this formula, a measured one (COD 4327371) in space group P6_3/m, lies 8 meV per atom below the crystal.", "The magnetic order is undecided, since the lowest states are too close to rank with confidence. DFT often gives a metal weak moments that the real one lacks, so this one's may not be real."]}, "run_times": {"this_property": ["r²SCAN single point with electric field gradients, 2 runs (40 atoms, spin-polarised): 8.2 min (72 k-points) and 12 min (128 k-points) on 16 vCPUs (AMD EPYC).", "r²SCAN single point (40 atoms, 108 k-points, spin-polarised): 13 min on 16 vCPUs (AMD EPYC).", "Together these used 9.1 vCPU-hours."]}}